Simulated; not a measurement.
{"film": "amorphous In–Ga–Zn oxide (In:Ga:Zn = 1:2:1)", "defect": "an added water molecule", "method": "Plane-wave PAW DFT in our DFT code, at the one k-point (¼, ¼, ¼) and at the film's own fixed lattice. r²SCAN found the structures, with the middle of a smooth cutoff at 330 eV in the searches and then at 540 eV. HSE06, DD-PBE0 and HISS are single points at those structures, at 510 eV. DD-PBE0 has 1/ε∞ = 0.287 of exact exchange, by the film's calculated ε∞, and HISS is a double range-separated hybrid. An even number of electrons was relaxed without spin, and then tested for a lower magnetic state in r²SCAN, but not in the hybrids. \"HSE06, relaxed\" is no single point, but has each structure converged again in HSE06. At each charge DFT relaxed starting structures about the site. Where a first round of those gave a form of the wanted sort, with an even number of electrons, a learned potential proposed more. The lowest form of that sort was taken, which needn't be the lowest in the cell. Where hops were searched, it then settled, step by step, into any lower minimum that it reaches with its charge kept, either over less than 0.2 eV or, if that minimum is no hop away, by a way no higher than its lowest hop. The film wasn't annealed about it. Only the neutral molecule was searched, whole or split into two hydroxyls. For those, each H in turn was also tried on every O within 6 Å of the chosen one, so they needn't be neighbours. The first starts lay within about 3.5 Å of the chosen O, and were followed wherever they relaxed to. No dispersion correction was added, which would lower a molecule's energy in the film. Its turning and rattling are treated as harmonic vibrations, which is crude in a wide void. A formation energy counts from the free molecule at rest. A site that has no such form, as one that traps nothing, has no value. Two sites that lead to one form count once. Each quantity is over the sites that have it in all the methods shown, if there are at least four, and a method that lacks over a fifth of its sites isn't shown. Any groups are by the metals about the defect's anion, or for a level or a filling about the O that was taken out.", "film's_making": "The film is modelled by 8 cubic, periodic and stoichiometric cells of 171 atoms, with no surface and no hydrogen of their own. A learned potential cooled each from a melt, at 10 K/ps from 1,900 to 700 K, at no pressure. r²SCAN relaxed the cells to zero pressure, though a cube keeps a shear stress of about 1 GPa, and aged them: it put a vacancy (neutral, and +2) or a proton at each O, or a hydride beside each metal atom, relaxed, undid that and relaxed again, and kept any form that was over 0.04 eV lower with no O–O or metal–metal bond. A wider search can still find lower ones. A sputtered or ALD film isn't made so, and its structure may differ.", "known_errors": {"levels": "At 30 sites of ten such defects in three compositions, r²SCAN's search was repeated with up to twice the starts and other random shakes. Of their 55 forms, 51 kept their energy within 0.05 eV. The other four differed by 0.3 to 0.5 eV (20 to 35% of r²SCAN's mean gap), two each way, so a search can miss a lower form. In cells four times as large, relaxed again in r²SCAN at the lower cutoff and with no new search, 55 formation energies moved by 0.13 eV, and 39 levels by 0.12 (root mean squares; both about 9% of that gap). Those of charged added O, of two holes and of two trapped electrons moved by up to 0.5. At the same structures, 16 r²SCAN levels differed in VASP by 0.04 eV, and 47 formation energies by 0.08 (root mean squares; 3 and 6% of that gap)."}, "lab_check": {"levels": "No energy or level of this defect in an amorphous film was compared with a measurement, so those and their trends with composition are unchecked. In crystals, the enthalpies of making Zn(OH)₂, GaOOH and In(OH)₃ from their metals' oxides and water vapour were compared with measured ones, at 298 K and with r²SCAN's harmonic modes. HSE06's were 20% off (0.14 eV for each H₂O; a root mean square), within our bar of 0.2 eV, DD-PBE0's 19%, HISS's 18% and r²SCAN's 6%. HSE06's changes between metals were off by 97% of the measured changes (0.2 eV), which misses our bar of 50%, mostly as it binds GaOOH's water too weakly. The other hybrids' were about as far off, and r²SCAN's by 25%."}, "density_g/cm³": 5.66, "sites": "8 in 8 cells, each an O that was chosen beside its cell's widest void", "of_which_are_in_a_lower_form_of_their_cell,_to_which_the_defect_led,_and_needn't_be_typical": 1, "mean_gap_eV": {"r²SCAN": 1.6, "HSE06": 2.74, "DD-PBE0": 3.81, "HISS": 3.69, "HSE06, relaxed": 2.79}, "the formation energy at charge 0, as two hydroxyls, in eV": {"sites": 8, "mean": {"r²SCAN": -1.33, "HSE06": -0.98, "DD-PBE0": -1.01, "HISS": -1.05, "HSE06, relaxed": -0.99}, "standard_deviation": {"r²SCAN": 0.3, "HSE06": 0.33, "DD-PBE0": 0.35, "HISS": 0.42, "HSE06, relaxed": 0.33}, "least": {"r²SCAN": -1.78, "HSE06": -1.46, "DD-PBE0": -1.52, "HISS": -1.66, "HSE06, relaxed": -1.47}, "most": {"r²SCAN": -0.7, "HSE06": -0.31, "DD-PBE0": -0.31, "HISS": -0.24, "HSE06, relaxed": -0.31}}, "the formation energy at charge 0, as a whole molecule, in eV": {"sites": 8, "mean": {"r²SCAN": -0.77, "HSE06": -0.43, "DD-PBE0": -0.46, "HISS": -0.52, "HSE06, relaxed": -0.43}, "standard_deviation": {"r²SCAN": 0.24, "HSE06": 0.23, "DD-PBE0": 0.22, "HISS": 0.2, "HSE06, relaxed": 0.23}, "least": {"r²SCAN": -1.1, "HSE06": -0.71, "DD-PBE0": -0.7, "HISS": -0.71, "HSE06, relaxed": -0.7}, "most": {"r²SCAN": -0.33, "HSE06": 0.0, "DD-PBE0": -0.05, "HISS": -0.15, "HSE06, relaxed": 0.0}}, "the energy of the lowest two hydroxyls over the lowest whole molecule's, in eV": {"sites": 8, "mean": {"r²SCAN": -0.56, "HSE06": -0.55, "DD-PBE0": -0.55, "HISS": -0.53, "HSE06, relaxed": -0.56}, "standard_deviation": {"r²SCAN": 0.24, "HSE06": 0.26, "DD-PBE0": 0.27, "HISS": 0.34, "HSE06, relaxed": 0.26}, "least": {"r²SCAN": -0.92, "HSE06": -0.92, "DD-PBE0": -0.91, "HISS": -0.99, "HSE06, relaxed": -0.93}, "most": {"r²SCAN": -0.1, "HSE06": -0.04, "DD-PBE0": -0.03, "HISS": 0.08, "HSE06, relaxed": -0.04}}}